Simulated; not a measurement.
{"formula": "TiNb2Mo", "space_group": "P4/mmm", "property": "orbital make-up of the electronic states", "method": {"name": "r²SCAN, with Löwdin's projections of the states", "program": "our DFT code", "known_error": "In our tests on 61 crystals, our DFT code and VASP agreed within 0.05 eV on a centre and 1 point on a share nine times in ten, but another choice of orbitals often changes a share by 10 to 60% of itself, and typically moves a centre by 0.1 eV, or by 0.3 for an early metal's d and 0.7 for a metal's p."}, "notes": ["Our DFT code projects the states on free atoms' orbitals, made orthogonal by Löwdin's method, and our own script averages over energy, so counts and shares are approximate.", "A shell's centre is the mean energy of the middle 80% of its filled states, over all its element's atoms, and its marks are the means around their 10% and 90% points. Its count includes its share of the bonds, so a formally empty shell has one too.", "Energies are from the Fermi level, and states are counted down to −17 eV. A shell may have gaps between its marks, so its centre is a mean and needn't be a level. Weight in a distant band can pull a mark far out, and the centre too.", "Densities of states are of both spins, and are converged to about 5%, except beside narrow peaks and in dips. Those at the Fermi level are averaged over about 0.1 eV, so beside a steep edge they take in its tail.", "The rest of the states lies in shells that aren't named, such as most elements' outer s, or in no orbital, as between the atoms. Most metals' empty p shells aren't projected on, so their neighbours' counts and shares take in part of that weight."], "caution": "The crystal's structure or ground state is in some doubt; see the notes after the results.", "structure": {"cell": {"a": 3.219, "c": 6.609}, "sites": [["Ti", "1a", 0, 0, 0], ["Nb", "2h", 0.5, 0.5, 0.2631], ["Mo", "1b", 0, 0, 0.5]], "relaxed_in": "r²SCAN", "starting_structure": "a calculated one from the Alexandria database"}, "values": {"filled_shells": {"Ti 3d": {"electrons_per_atom": 2.8, "centre_eV": -1.16, "lower_mark_eV": -2.9, "upper_mark_eV": -0.2}, "Nb 4d": {"electrons_per_atom": 4.3, "centre_eV": -1.81, "lower_mark_eV": -3.5, "upper_mark_eV": -0.4}, "Mo 4d": {"electrons_per_atom": 5.3, "centre_eV": -2.03, "lower_mark_eV": -3.6, "upper_mark_eV": -0.5}}, "states_at_the_fermi_level_per_eV_per_atom": 1.21, "mean_states_per_eV_per_atom_in_ranges_from_the_fermi_level": {"−1.5 to 0 eV": 1.33, "−0.3 to 0 eV": 1.35, "0 to 0.3 eV": 1.1, "0 to 1.5 eV": 0.69}, "shares_at_the_fermi_level_percent": {"Nb 4d": 41, "Ti 3d": 30, "Mo 4d": 15, "the rest": 13}, "states_at_the_fermi_level_per_eV_per_atom_of_its_element": {"Ti 3d": 1.45, "Nb 4d": 0.99, "Mo 4d": 0.73}}, "ground_state": {"method": "r²SCAN", "program": "our DFT code", "energy_above_hull_meV_per_atom": 42, "magnetic_order": "antiferromagnetic", "kind_of_order_is_decided_in_this_method": false}, "notes_on_the_results": {"notes": ["Within 1.5 eV of the Fermi level the density of states, per eV and atom and averaged over about 0.1 eV, is highest (1.64) at −0.40 eV. Within 1.5 eV of the Fermi level it is lowest (0.43) at +1.20 eV.", "The remaining notes are on the crystal's structure and ground state.", "Another structure of this formula, one from Alexandria in space group Immm, lies 26 meV per atom below the crystal.", "The magnetic order is undecided, since the lowest states are too close to rank with confidence. DFT often gives a metal weak moments that the real one lacks, so this one's may not be real."]}, "run_times": {"this_property": ["Our DFT code, r²SCAN single point with density of states (8 atoms, 8×8×8 k-mesh, 15×15×15 k-mesh for the density of states, spin-polarised): 22 s on 16 vCPUs (AMD EPYC)."]}}